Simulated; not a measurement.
{"formula": "Hf3TiS8", "space_group": "R-3m", "property": "dielectric response", "method": {"name": "r²SCAN perturbation theory for the field, and r²SCAN+rVV10 finite displacements for the vibrations, at 0 K", "program": "dft", "known_error": "In our tests against measurements, in r²SCAN, electronic permittivities over 5, in transition metals' compounds, were typically 16% too high (12 crystals), and static ones over 40 were from 6 to 130% too high, the largest worst (8, mostly measured at room temperature)."}, "notes": ["In our tests on crystals that have gaps under 1.5 eV and no Pb or Bi, the electronic permittivity was up to 40% off.", "The indices and the reflectance, at normal incidence, hold well below the gap and above the vibrations, and the polarisability is by Clausius and Mossotti's relation. A single permittivity is a mean over directions, and the single index and the reflectance follow from the mean electronic permittivity. The principal indices are listed lowest first, and the birefringence is their spread.", "Tensors have x along a and y in the plane of a and b, and a Born tensor is that of the atom at its site's listed position, with a row for each direction of the field. An element's sites are numbered in the structure's order.", "The listed frequencies are harmonic, at Γ and transverse, with each degenerate set given once. Stability away from Γ wasn't calculated.", "The values leave out spin–orbit coupling."], "caution": "Some of these results are doubtful; see the notes after them.", "structure": {"cell": {"a": 7.165, "c": 17.959}, "sites": [["Hf", "9d", 0.5, 0, 0.5], ["Ti", "3b", 0, 0, 0.5], ["S", "6c", 0, 0, 0.2476], ["S", "18h", 0.1615, 0.8385, 0.579]], "relaxed_in": "r²SCAN+rVV10", "starting_structure": "a calculated one from the Alexandria database"}, "values": {"static_permittivity": 51.9, "electronic_permittivity": 8.6, "ionic_permittivity": 43.3, "refractive_index": 2.93, "principal_refractive_indices": [2.185, 3.243, 3.243], "birefringence": 1.058, "reflectance_below_the_gap": 0.242, "electronic_polarisability_Å3_per_formula_unit": 45.6, "static_permittivity_tensor": [[75.1, 0, 0], [0, 75.1, 0], [0, 0, 5.46]], "electronic_permittivity_tensor": [[10.5, 0, 0], [0, 10.5, 0], [0, 0, 4.77]], "born_charges_e": [{"site": "Hf", "mean": 5.1, "tensor": [[7.5, 0, 0], [0, 6.04, 0.56], [0, 0.25, 1.77]]}, {"site": "Ti", "mean": 5.58, "tensor": [[7.33, 0, 0], [0, 7.33, 0], [0, 0, 2.07]]}, {"site": "S1", "mean": -2.48, "tensor": [[-3.26, 0, 0], [0, -3.26, 0], [0, 0, -0.94]]}, {"site": "S2", "mean": -2.65, "tensor": [[-3.71, 0.32, -0.03], [0.32, -3.34, 0.02], [-0.1, 0.06, -0.91]]}], "infrared_active_frequencies_cm-1": [50, 69, 81, 134, 151, 185, 209, 256, 278, 317, 323, 326], "permittivity_that_each_adds": [7.04, 0.01, 10.4, 23.2, 0.01, 0.63, 1.53, 0.01, 0.1, 0.03, 0.05, 0.17], "other_optical_frequencies_cm-1": [74, 221, 228, 260, 264, 280, 289, 318, 343, 344], "highest_polar_longitudinal_frequency_cm-1": 345}, "ground_state": {"method": "r²SCAN+rVV10", "program": "dft", "energy_above_hull_meV_per_atom": 21, "magnetic_order": "none"}, "notes_on_the_results": {"notes": ["The least direct gap is only 0.85 eV in r²SCAN+rVV10, whose gaps are usually too narrow, so the electronic permittivity and the figures that grow with it may be too large. In our tests r²SCAN's ε∞ was 7% above measurement in GaAs, but 29% in Cu₂O, whose band edge has d states.", "Of the 43.3 that the ions add to the mean permittivity, 23.2 comes from the vibration at 134 cm⁻¹ (kinetic energy 71% S and 29% Hf), 10.4 from that at 81 cm⁻¹ (77% Hf and 20% Ti) and 7.04 from that at 50 cm⁻¹ (88% Hf). The polar vibrations' mean frequency, weighted by what each adds and taken over inverse squares, is 87 cm⁻¹.", "The lowest optical vibration's kinetic energy is 88% Hf, and the highest one's 100% S.", "The structure's symmetry forbids piezoelectricity.", "The remaining notes are on the crystal's structure and ground state.", "The crystal's relaxation began in space group C2/m with 12 atoms in the primitive cell, and ended within 0.03 Å of the higher symmetry of space group R-3m.", "At its size, the gap in r²SCAN+rVV10 is typically 20 to 40% too narrow, by our tests, and can be under half the real one."]}, "run_times": {"this_property": ["r²SCAN+rVV10 finite-difference Γ-point phonons with their ground state (12 atoms, 108 k-points): 3.6 min on 16 vCPUs (Intel Xeon).", "r²SCAN DFPT permittivity and Born charges with their ground state (12 atoms, 108 k-points, further k-points of its own for the field's response): 1.9 min on 16 vCPUs (Intel Xeon).", "Together these used 87 vCPU-minutes."]}}